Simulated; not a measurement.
{"formula": "CrRh2", "space_group": "Cmcm", "property": "altermagnetism and spin splitting", "method": {"name": "r²SCAN", "program": "dft", "known_error": "Its classing of a given order agreed with a second analysis for all 137 antiferromagnets in our tests, so it is as sure as the calculated order and structure."}, "notes": ["In the calculated order, spins are opposed in all of the Cr–Cr pairs at 2.71 Å and in none at 3.74 Å. The real crystal's pattern can be another.", "The remaining notes are on the crystal's structure and ground state.", "r²SCAN puts the magnetic metals Cr, Fe and Co too low in energy beside many of their compounds, so one that has been made can seem unstable, most of all where that element is among its competing phases.", "r²SCAN can give a metal moments that are too large, or that the real one lacks, and can choose the wrong order.", "r²SCAN's large moments on Cr made several metals' volumes over 5% too large in our tests."], "values": {"is_altermagnet": false, "largest_spin_moment_within_a_sphere_μB": 2.6}, "structure": {"cell": {"a": 2.706, "b": 13.884, "c": 4.316}, "sites": [["Cr", "4c", 0, 0.1102, 0.25], ["Rh", "4c", 0, 0.4447, 0.25], ["Rh", "4c", 0, 0.7743, 0.25]], "relaxed_in": "r²SCAN", "starting_structure": "a calculated one from the Alexandria database"}, "ground_state": {"method": "r²SCAN", "program": "dft", "energy_above_hull_meV_per_atom": 47, "magnetic_order": "antiferromagnetic"}, "notes_on_the_results": {"notes": ["It isn't an altermagnet, since a translation takes one spin's atoms to the other's, which makes the two spins' bands the same at every k-point. None of the orders that were searched is one."]}}